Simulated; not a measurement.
{"fragment": "SiH4", "formula": "SiH4", "face": "Pt(111)", "about": "Part of a network of reactions for the thermal atomic layer deposition of Pt on itself. The slab was cut from the crystal at rev-vdW-DF2's lattice (a = 3.954 Å), and is 6.8 Å thick, with its lowest 50% of atoms held. In rev-vdW-DF2's tests of this slab with Cl, CO and an adatom, a finer k-mesh than the energies' moved an energy of adsorption by up to 0.02 eV (1.5%), a wider cell (where the site was the same) by 0.03 eV (1.7%), and more held layers by 0.04 eV (2.7%), where the percentages are of those energies' mean size.", "method": "Plane-wave PAW DFT. rev-vdW-DF2 made the structures and vibrations, from starts that learned potentials proposed, and r²SCAN+rVV10, optB88-vdW and RPBE are single points on those structures. optB88-vdW is close kin to rev-vdW-DF2, so their agreement shows little, and RPBE has no dispersion, so it binds large fragments too weakly. A star marks what is adsorbed. Each fragment is alone in its cell on a clean face, where a film that grows is crowded and rough. Energies are electronic, with no zero-point energy unless they say so. The slab is Pt76, with its lowest 38 atoms held, in a cell of 1.29 nm² by 25 Å, with a dipole correction. Its k-mesh is 2×2 shifted for structures and 3×3 shifted for energies, which are extrapolated from a Gaussian smearing of 0.2 eV. Each energy had a search for lower electronic states. rev-vdW-DF2's also tested for a magnet, and the other methods have spin only where it found one. Free molecules and solids were relaxed in rev-vdW-DF2 too, in cells and meshes of their own, and each method has one cutoff for them and the slab. Atoms count as bonded within 1.22 times the sum of their covalent radii plus 0.1 Å, and hollows of different stacking aren't told apart. Wavenumbers are with the slab held still, so by the reduced mass the stretch of a bond to one of its atoms is too low, by up to about half where that atom is much the lighter.", "search": "The learned potential PET-MAD relaxed 32 starts, which were made by bringing the free molecule down onto the face, so a form that lies behind a barrier isn't among them. Another learned potential relaxed 96 more starts. DFT relaxed 2 of the proposed structures.", "known_errors": ["Against 9 binding energies of H, O and small molecules on Ru, Rh and Ir, derived from measurements, the mean absolute error was 0.33 eV (29% of the mean size) in rev-vdW-DF2, 0.49 (43%) in r²SCAN+rVV10, 0.33 (29%) in optB88-vdW and 0.29 (25%) in RPBE. In rev-vdW-DF2, all of them were too strong. RPBE's error is mostly that of NH₃ and two alkanes, which it binds too weakly or not at all. In rev-vdW-DF2, 7 differences between them of over 0.2 eV (0.61 on average) were 25% off, and 100% had the right sign. So rev-vdW-DF2 missed our pass mark (0.2 eV and 25%, with differences under 50% off and 85% right in sign). Trends between faces are barely tested. No measured case had a halogen, a precursor or a large ligand, or was on Mo or a compound.", "A random 75 early fragments were searched again, about three times as hard and from another seed. In rev-vdW-DF2 that found a state over 0.1 eV lower (3% of a mean formation energy) in 6 of them, by at most 0.8 eV. The larger ones among them had had about 50 to 65 starts on PET-MAD, where later ones have 112."], "first_starts_that_became_something_else_on_PET-MAD": {"SiH* + 3 H*": 28, "SiH2* + 2 H*": 4}, "outcome": "No minimum was found in which it stays whole. In rev-vdW-DF2 the lowest of its starts relaxed to SiH* + 3 H*.", "run_times": ["a search for a fragment's poses with the learned potential PET-MAD (81 atoms): 140 s on 16 vCPUs (AMD EPYC).", "relaxations with a learned potential, and not DFT (81 atoms): 23 s on one shared H100.", "rev-vdW-DF2 relaxation of a slab, 3 runs (76 to 81 atoms): 85 to 374 s each on 16 vCPUs (AMD EPYC, Intel Xeon).", "rev-vdW-DF2 single point on a slab, with a search for lower electronic states, 2 runs (76 atoms): 26 to 482 s each on 16 vCPUs (AMD EPYC).", "r²SCAN+rVV10 single point on a slab, with a search for lower electronic states (76 atoms): 201 s on 16 vCPUs (AMD EPYC).", "optB88-vdW single point on a slab, with a search for lower electronic states (76 atoms): 106 s on 16 vCPUs (AMD EPYC).", "RPBE single point on a slab, with a search for lower electronic states (76 atoms): 88 s on 16 vCPUs (Intel Xeon)."]}